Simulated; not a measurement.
{"formula": "Y7In", "space_group": "Fm-3m", "property": "electric field gradients and quadrupole couplings", "method": {"name": "r²SCAN", "program": "dft", "known_error": "In our tests on 74 crystals, 83 quadrupole couplings of various elements lay typically 10% from the measured ones, and within 25% four times in five, though small ones can be far off."}, "notes": ["The gradients are for atoms at rest. Vzz is the tensor's principal value of largest size. A site's number counts its element's sites in the structure's order.", "Spin–orbit coupling is left out, which can move the gradients at and beside In. In our tests it moved some heavy elements' by next to nothing, and Bi's in Bi₂Se₃ by over half."], "caution": "Some of these results are doubtful; see the notes after them.", "structure": {"cell": {"a": 10.022}, "sites": [["Y", "4a", 0, 0, 0], ["Y", "24d", 0, 0.25, 0.25], ["In", "4b", 0.5, 0.5, 0.5]], "relaxed_in": "r²SCAN", "starting_structure": "a calculated one from the Alexandria database"}, "values": {"sites": {"Y1": {"Vzz_1e21_V_per_m2": 0.0}, "Y2": {"Vzz_1e21_V_per_m2": -2.01, "asymmetry": 0.86, "Vzz_axis": "along ⟨110⟩ (towards a neighbouring Y)"}, "In": {"Vzz_1e21_V_per_m2": 0.0}}}, "ground_state": {"method": "r²SCAN", "program": "dft", "energy_above_hull_meV_per_atom": 112, "magnetic_order": "none"}, "notes_on_the_results": {"notes": ["Where the asymmetry is near 1, Vzz's sign and axis say little."]}, "run_times": {"this_property": ["r²SCAN single point with electric field gradients, 2 runs (8 atoms): 11 s (9×9×9 k-mesh) and 19 s (12×12×12 k-mesh) on 4 vCPUs (AMD EPYC)."]}}